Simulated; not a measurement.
{"formula": "NaErO2", "space_group": "C2/c", "property": "point defect", "of": {"defect": "interstitial Na"}, "method": {"name": "HSE06 supercell at one k-point, with the atoms held where r²SCAN left them after a search in PBEsol, and corrected for its size", "program": "VASP 6.6.1, with our DFT code for the band gap and the permittivities, and pydefect 0.10.1 for the correction"}, "notes": ["Charges from +1 to −1 were calculated, in a supercell of 64 atoms whose images lie 9.8 Å apart. There, at one mean-value k-point, away from Γ, VASP relaxed six defect structures with PBEsol, and then, with r²SCAN, the best at each charge that the defect held. A relaxation stops, often at its first step in the second functional, once it is predicted to gain under 4 meV more in the first or 8 meV in the second, and that gain is counted. One that runs out of steps may have up to 50 meV left. The size correction (after Kumagai and Oba) uses a static permittivity of 10.8 to 19.1 by axis.", "Only its likeliest places were calculated, so a lower one may have been missed. Only the nearest neighbours are listed, so longer bonds may be left out.", "The remaining notes are on the crystal's structure and ground state.", "Er is calculated as trivalent, with its 4f electrons held in the core, so their moment and levels are left out. Its PAW file is pslibrary's, regenerated with an added f projector that was set by agreement with VASP.", "The gap in r²SCAN is usually too narrow, but the 4f levels that are left out, above all Pr's and Tb's, can really lie inside a wide gap, and make the real one narrower still."], "caution": "Some of these results are doubtful; see the notes after them.", "values": {"host_band_gap_eV": 5.87, "stable_charges": [1, 0], "further_charges_may_be_stable": true, "transition_levels": [{"charges": "+1/0", "above_valence_band_eV": 5.84, "below_conduction_band_eV": 0.03, "kind": "shallow donor"}]}, "structure": {"cell": {"a": 6.565, "b": 13.037, "c": 5.847, "beta": 122.92}, "sites": [["Na", "4e", 0, 0.0557, 0.25], ["Na", "4e", 0, 0.8198, 0.25], ["Er", "4e", 0, 0.3067, 0.25], ["Er", "4e", 0, 0.5672, 0.25], ["O", "8f", 0.2056, 0.4365, 0.2082], ["O", "8f", 0.2296, 0.3119, 0.7099]], "relaxed_in": "r²SCAN", "starting_structure": "a measured one from the Crystallography Open Database"}, "ground_state": {"method": "r²SCAN", "program": "our DFT code", "energy_above_hull_meV_per_atom": 0, "magnetic_order_without_4f_moments": "none"}, "notes_on_the_results": {"notes": ["VASP then ran HSE06 on two of the defect's structures and on the perfect cell, with the atoms held. Those are the states that were stable in r²SCAN or might become so, and the hybrid hasn't tested any other charge. The valence-band top is the perfect cell's highest level, moved by r²SCAN's step from its k-point to the true top, and the gap of 5.9 eV is HSE06's by our DFT code. The 4f electrons of Er are held in the core, so any band edge, level or trapping that they would bring is left out.", "As the Fermi level rises through the gap, the defect's charge goes from +1 to 0. (+1/0) is shallow: no deeper state of its electron was found, and a hydrogen-like model with a calculated band mass of 0.42 free-electron masses binds it by roughly 0.028 eV. No negative state was found to be stable in the gap (but no starting structure put a second electron into the first one's distortion).", "Counting from the valence-band top, the study from r²SCAN's energies, in the same gap, has (+1/0) at 5.60 eV. That study's energy at a charge of 0 isn't plain r²SCAN's, whose self-interaction tends to spread a carrier. The trapped electron's energy is taken from its orbital, as calculated in the same structure without that carrier. Not all of that study's levels are settled.", "At a charge of +1, it has 4 O at 2.08 to 2.41 Å and 3 Na at 2.28 to 2.46 Å.", "A shallow level's depth isn't the hybrid's own, since the model takes its mass and permittivity from the study in r²SCAN. HSE06 often makes so wide a gap too narrow, by a few tenths of an eV or, in the widest, by over 2 eV, so levels may lie further from one edge or both than is given, and one just inside the true gap may be missed."], "on_the_method": {"known_error": "This sort of defect wasn't checked systematically, but donors' levels deeper than 0.1 eV were 0.3 eV from measured ones on average, and anion vacancies' 0.5 eV."}}, "run_times": {"this_property": ["Our DFT code, r²SCAN single point (16 atoms, 48 k-points): 14 s on 4 vCPUs (AMD EPYC).", "Our DFT code, HSE06 single point with band energies (16 atoms, 36 k-points, bands at 2 k-points): 74 s on 16 vCPUs (AMD EPYC).", "Our DFT code, r²SCAN single point with band energies (16 atoms, 90 k-points, bands at 4 k-points): 19 s on 4 vCPUs (AMD EPYC).", "Our DFT code, r²SCAN DFPT Γ-point phonons, permittivity and Born charges with their ground state (16 atoms, 48 k-points, 576-point k-mesh for the field's response in a reduced basis): 6.7 min on 16 vCPUs (AMD EPYC).", "pydefect, finite-size charge corrections, 10 runs: 2 to 3 s each on 4 vCPUs, summing to 24 s.", "Its runs, timed or not, include those on the perfect crystal, and the semilocal search for the defect's structures."]}}